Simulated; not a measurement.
{"formula": "ScCrZn4", "space_group": "F-43m", "property": "magnetic ground state among collinear orders", "method": {"name": "r²SCAN", "program": "dft", "known_error": "On metals of V to Ni other than oxides and halides in our tests, it told rightly whether a magnet has a net moment or is an antiferromagnet in 82 of 96, made strong magnets' net moments 14% too large on average, and gave moments to 13 of 22 that have no magnetic order. Its competing phases and elements may have used any of our builds. Put on one zero, their energies agreed within 0.13 meV per atom in nine of ten, but about one magnetic run in fifty ended in another state."}, "notes": ["The moments are spins alone, and a site's is that within a sphere whose radius is about 0.4 of its atom's shortest bond.", "Moments that are too large can reverse the polarisation's sign, as they do in iron.", "r²SCAN puts the magnetic metals Cr, Fe and Co too low in energy beside many of their compounds, so one that has been made can seem unstable, most of all where that element is among its competing phases.", "In our tests r²SCAN made most magnetic metals' net moments too large, a few by over half. A weak moment can be several times too large, and even a large one may not be real."], "caution": "Some of these results are doubtful; see the notes after them.", "values": {"magnetic_order": "ferromagnetic", "kind_of_order_is_decided_in_this_method": true, "net_moment_μB_per_formula_unit": 3.02, "magnetisation_T": 0.38, "site_moments_μB": {"Sc": -0.25, "Cr": 3.6, "Zn": -0.06}, "spin_polarisation_at_fermi_level_percent": -83, "list_of_orders": [{"order": "parallel spins", "energy_meV_per_magnetic_atom": 0}, {"order": "spins opposed in 1/4 of the Cr–Cr pairs at 5.06 Å and half at 7.15 Å", "energy_meV_per_magnetic_atom": 96}, {"order": "spins opposed in half of the Cr–Cr pairs at 5.06 Å and all at 7.15 Å", "energy_meV_per_magnetic_atom": 144}, {"order": "spins opposed in 2/3 of the Cr–Cr pairs at 5.06 Å and none at 7.15 Å", "energy_meV_per_magnetic_atom": 146}]}, "structure": {"cell": {"a": 7.155}, "sites": [["Sc", "4a", 0, 0, 0], ["Cr", "4c", 0.25, 0.25, 0.25], ["Zn", "16e", 0.6247, 0.6247, 0.6247]], "relaxed_in": "r²SCAN", "starting_structure": "a calculated one from the Alexandria database"}, "ground_state": {"method": "r²SCAN", "program": "dft", "energy_above_hull_meV_per_atom": 11}, "notes_on_the_results": {"notes": ["By their coarse meshes of k-points, the list's energies can be several meV off.", "The polarisation is averaged over about 0.1 eV, and is negative since it favours the minority spin.", "This is the lowest state found from five collinear starts. The list's distances and energies, per Cr, are from rougher runs with fewer k-points, on the structure relaxed from parallel spins. With the two compared states relaxed and with the full k-points, the best other state of short period (spins opposed in half of the pairs at 5.06 Å and all at 7.15 Å) lies 134 meV per Cr higher. An order that turns over less often, as with two layers up and two down, or unevenly, as with one spin in four, lies closer to parallel spins, at +96 meV per Cr in the rougher runs, but isn't counted as the best other state. The list leaves out further states, from +156 up.", "It isn't a half-metal: the majority spin has a gap of 0.30 eV, but the Fermi level lies 0.06 eV above it."]}}